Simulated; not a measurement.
{"formula": "K3PbIrO6", "space_group": "R-3c", "property": "band gap", "method": {"name": "HSE06, without phonons or spin–orbit coupling", "program": "dft", "known_error": "In our one test on a magnet of a 4d or 5d metal HSE06's gap was about 2 eV wider than the measured one, and in 44 magnetic insulators of 3d metals it missed by 0.7 eV on average."}, "notes": ["Spin–orbit coupling, which is left out, may narrow this gap.", "In our tests on 186 insulators with lead, it took 0.3 eV off the gap in the median, and up to 1.4.", "HSE06 with spin–orbit coupling isn't set up here for magnets.", "An atomic sphere holds only a third to three quarters of a 4d or 5d ion's spin.", "Coordinates of k are in the reciprocal axes of the conventional cell.", "The remaining notes are on the crystal's structure and ground state.", "The ground state's two gaps alone don't show whether spin–orbit coupling has inverted the bands.", "The magnetic orders were compared without spin–orbit coupling, which is strong on Ir, and can change which is lowest.", "r²SCAN can choose the wrong magnetic order, or give one to a crystal that really has none."], "values": {"band_gap_eV": 1.63, "gap_type": "indirect", "valence_top_at": "Γ", "conduction_bottom_at": "zone-boundary point k = (0.5, 0, 0.5)", "least_direct_gap_eV": 1.67, "least_direct_gap_at": "Γ", "band_gap_with_spin_orbit_eV": null, "sizes_of_the_largest_moments_within_atomic_spheres_μB": {"Ir": 0.93, "O": 0.11}}, "structure": {"cell": {"a": 10.289, "c": 11.745}, "sites": [["K", "18e", 0.361, 0, 0.25], ["Pb", "6a", 0, 0, 0.25], ["Ir", "6b", 0, 0, 0], ["O", "36f", 0.016, 0.155, 0.395]], "relaxed_in": "r²SCAN", "starting_structure": "a guess, made by putting other elements into another crystal's structure, and relaxing or resizing it with learned potentials"}, "ground_state": {"method": "r²SCAN", "program": "dft", "energy_above_hull_meV_per_atom": 0, "band_gap_eV": 0.67, "band_gap_with_spin_orbit_eV": 0.46, "magnetic_order": "antiferromagnetic"}, "run_times": {"this_property": ["HSE06 single point with band energies (22 atoms, 3×3×3 k-mesh, bands at 3 k-points, spin-polarised): 64 s on 16 vCPUs (AMD EPYC)."]}}